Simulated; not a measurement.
{"formula": "YIr2Sn2", "space_group": "P4/nmm", "property": "relaxed structure and formation energy", "method": {"name": "r²SCAN", "program": "our DFT code", "known_error": "On alloys and other crystals with few anions or none in our tests, it missed measured formation enthalpies by 0.05 eV per atom and volumes by 1.5% on average. Its competing phases and elements may have used any of our builds. Put on one zero, their energies agreed within 0.13 meV per atom in nine of ten, but about one magnetic run in fifty ended in another state."}, "notes": ["A learned potential took the relaxation's first steps, and DFT finished it. No distortion of lower symmetry was looked for, except any that an order of spins or orbitals brings, so the crystal may be unstable against one.", "The values with spin–orbit coupling rest on a further run, with no atom moved. All the others leave it out. In our tests on six compounds, our DFT code and VASP differed by 0.01 eV per atom on average in the coupling's effect on the formation energy.", "The hull is built from a list of measured and predicted phases of these elements, in the same method. Most of those were relaxed by a learned potential and then loosely by DFT, which in a few left the potential's cell as it was.", "In our tests the cohesive energies of 22 transition metals missed by 0.4 eV per atom on average, and a compound carries its elements' errors in proportion.", "The states at the Fermi level are averaged over about 0.1 eV.", "A label such as Ir1 counts that element's sites, in the structure's order.", "The formation energy is relative to hcp Y (ferromagnetic in r²SCAN, unlike the real metal; the moments lower that metal by about 40 meV per Y atom), fcc Ir and grey Sn.", "Our list of phases has no other structure of this formula, so none was compared.", "r²SCAN puts grey tin, the reference for Sn, about 0.1 eV per atom too far below white tin, the metal (against the real difference in Mehl et al., arXiv:2010.07168). So a metal's formation energy can be about 0.1 eV too high for each Sn atom, as our fit to measured intermetallics also finds, with a wide scatter. That changes its energy above the hull only where elemental Sn is a competing phase."], "structure": {"origin_choice": 2, "cell": {"a": 4.367, "c": 10.993}, "sites": [["Y", "2c", 0.25, 0.25, 0.2424], ["Ir", "2a", 0.75, 0.25, 0], ["Ir", "2c", 0.25, 0.25, 0.6364], ["Sn", "2b", 0.75, 0.25, 0.5], ["Sn", "2c", 0.25, 0.25, 0.8682]], "relaxed_in": "r²SCAN", "before_relaxation": {"source": "a calculated one from the Alexandria database", "space_group": "P4/nmm", "origin_choice": 2, "cell": {"a": 4.4, "c": 11.056}, "sites": [["Y", "2c", 0.25, 0.25, 0.2431], ["Ir", "2a", 0.75, 0.25, 0], ["Ir", "2c", 0.25, 0.25, 0.6361], ["Sn", "2b", 0.75, 0.25, 0.5], ["Sn", "2c", 0.25, 0.25, 0.8677]]}}, "values": {"formation_energy_eV_per_atom": -0.58, "energy_above_hull_meV_per_atom": 84, "cohesive_energy_eV_per_atom": 5.56, "band_gap_eV": 0.0, "states_at_fermi_level_per_eV_per_atom": 0.51, "unenhanced_sommerfeld_coefficient_mJ_per_K2_per_mol_of_atoms": 1.19, "density_g_per_cm3": 11.26, "volume_Å3_per_atom": 20.97, "magnetic_order": "none", "formation_energy_with_spin_orbit_eV_per_atom": -0.564, "band_gap_with_spin_orbit_eV": 0.0, "states_at_fermi_level_with_spin_orbit_per_eV_per_atom": 0.53, "dimensions_of_bonding": 3, "is_polar": false, "nearest_neighbours_Å": {"Ir–Sn": 2.55, "Y–Sn": 3.32}, "neighbours": {"Y": "8 Sn (4 at 3.32 and 4 at 3.58 Å) and 8 Ir (4 at 3.36 and 4 at 3.44 Å) [1 more Sn at 4.11 Å]", "Ir1": "4 Sn at 2.62 Å, 4 Ir at 3.09 Å and 4 Y at 3.44 Å", "Ir2": "5 Sn (1 at 2.55 and 4 at 2.65 Å) and 4 Y at 3.36 Å", "Sn1": "4 Ir at 2.65 Å, 4 Sn at 3.09 Å and 4 Y at 3.58 Å [distorted cuboctahedron]", "Sn2": "5 Ir (1 at 2.55 and 4 at 2.62 Å) and 4 Y at 3.32 Å"}, "lowest_mixture_of_other_formulas": [{"formula": "Y2Ir3Sn5", "space_group": "Cmc2_1", "share_of_atoms": 0.571, "formation_energy_eV_per_atom": -0.681, "structure_is_by_analogy": true}, {"formula": "YIr2", "space_group": "Fd-3m", "share_of_atoms": 0.257, "formation_energy_eV_per_atom": -0.872, "structure_is_from": "the Materials Project"}, {"formula": "IrSn2", "space_group": "Fm-3m", "share_of_atoms": 0.171, "formation_energy_eV_per_atom": -0.298, "structure_is_from": "the Materials Project"}], "energy_above_that_mixture_meV_per_atom": 84}, "notes_on_the_results": {"notes": ["No lower state came from starting with parallel spins."]}, "run_times": {"relaxation_and_ground_state": ["The learned potential PET-MAD, first guess at the structure, which DFT may not use (10 atoms): 9 s on 4 vCPUs (AMD EPYC).", "Our DFT code, r²SCAN single point, 5 runs (10 atoms): from 12 s (144 k-points, light settings) to 23 s (384 k-points) on 4 vCPUs (Intel Xeon), summing to 94 s.", "Our DFT code, r²SCAN relaxation, 2 runs (10 atoms): 7 s (196 k-points, 6 steps) and 23 s (384 k-points, 4 steps) on 16 vCPUs.", "Our DFT code, r²SCAN single point with band energies (10 atoms, 256 k-points, bands at 121 k-points): 12 s on 16 vCPUs (Intel Xeon).", "Our DFT code, r²SCAN single point with density of states (10 atoms, 147 k-points, 1,176-point k-mesh for the density of states): 15 s on 16 vCPUs (Intel Xeon).", "Our DFT code, r²SCAN+SOC single point with density of states (10 atoms, 147 k-points, 1,176-point k-mesh for the density of states): 33 s on 16 vCPUs (Intel Xeon).", "Together these used 31 vCPU-minutes."]}}